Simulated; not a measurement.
{"formula": "HfSeS", "space_group": "C2/m", "property": "relaxed structure and formation energy", "method": {"name": "r²SCAN+rVV10", "program": "dft", "known_error": "On layered crystals in our tests, it missed measured formation enthalpies by 0.08 eV per atom and volumes by 1.9% on average. Its competing phases and elements may have used any of our builds. Put on one zero, their energies agreed within 0.13 meV per atom in nine of ten, but about one magnetic run in fifty ended in another state."}, "notes": ["A learned potential took the relaxation's first steps, and DFT finished it. No distortion of lower symmetry was looked for, except any that an order of spins or orbitals brings, so the crystal may be unstable against one.", "The values with spin–orbit coupling rest on a further run, with no atom moved. All the others leave it out.", "The hull is built from a list of measured and predicted phases of these elements, in the same method. Most of those were relaxed by a learned potential and then loosely by DFT, which in a few left the potential's cell as it was.", "In our tests the cohesive energies of 22 transition metals missed by 0.4 eV per atom on average, and a compound carries its elements' errors in proportion.", "A label such as Hf1 counts that element's sites, in the structure's order.", "The formation energy is relative to hcp Hf, trigonal Se and orthorhombic S₈."], "caution": "Some of these results are doubtful; see the notes after them.", "structure": {"cell": {"a": 12.631, "b": 3.69, "c": 6.39, "beta": 98.25}, "sites": [["Hf", "2a", 0, 0, 0], ["Hf", "2d", 0, 0.5, 0.5], ["Se", "4i", 0.1277, 0, 0.3701], ["S", "4i", 0.388, 0, 0.1356]], "relaxed_in": "r²SCAN+rVV10", "before_relaxation": {"source": "a calculated one from the Alexandria database", "space_group": "C2/m", "cell": {"a": 14.13, "b": 3.706, "c": 6.412, "beta": 96.39}, "sites": [["Hf", "2a", 0, 0, 0], ["Hf", "2d", 0, 0.5, 0.5], ["Se", "4i", 0.1153, 0, 0.3626], ["S", "4i", 0.4002, 0, 0.143]]}}, "values": {"formation_energy_eV_per_atom": -1.663, "energy_above_hull_meV_per_atom": 12, "cohesive_energy_eV_per_atom": 5.82, "band_gap_eV": 0.81, "gap_is_direct": false, "least_direct_gap_eV": 0.97, "density_g_per_cm3": 6.52, "volume_Å3_per_atom": 24.56, "magnetic_order": "none", "formation_energy_with_spin_orbit_eV_per_atom": -1.661, "band_gap_with_spin_orbit_eV": 0.73, "least_direct_gap_with_spin_orbit_eV": 0.89, "dimensions_of_bonding": 2, "is_polar": false, "nearest_neighbours_Å": {"Hf–S": 2.55, "Hf–Se": 2.66}, "neighbours": {"Hf1": "4 S at 2.55 Å and 2 Se at 2.66 Å [HfS₄Se₂ octahedron]", "Hf2": "2 S at 2.55 Å and 4 Se at 2.66 Å [HfS₂Se₄ octahedron]", "Se": "3 Hf at 2.66 Å", "S": "3 Hf at 2.55 Å"}, "shortest_distances_of_other_pairs_Å": {"Hf–Hf": 3.69}, "lowest_mixture_of_other_formulas": [{"formula": "HfS2", "space_group": "P-3m1", "share_of_atoms": 0.5, "formation_energy_eV_per_atom": -1.806, "structure_is_from": "the Materials Project"}, {"formula": "HfSe2", "space_group": "P-3m1", "share_of_atoms": 0.5, "formation_energy_eV_per_atom": -1.545, "structure_is_from": "the Materials Project"}], "energy_above_that_mixture_meV_per_atom": 12}, "notes_on_the_results": {"notes": ["Through its 2 Se and 4 S, Hf1 shares edges with 6 Hf. Through its 4 Se and 2 S, Hf2 shares edges with 6 Hf.", "The strongest bonds, judged by their lengths, form layers, and the shortest contact between those is Se–Se at 3.77 Å.", "Another structure of this formula, one from the Materials Project in space group P3m1, lies 10 meV per atom below the crystal. That structure has a formation energy of −1.674 eV per atom and 23.8 Å³ per atom, and is listed with 3 atoms in its primitive cell. On its own mesh of k-points, that structure's gap is 1.0 eV in r²SCAN+rVV10.", "No moments survive from a start with parallel spins.", "The band gap is indirect, from Γ to the zone-boundary point k = (1, 0, 0). The least direct gap lies at the zone-boundary point k = (1, 0, 0). Here k is in the reciprocal axes of the conventional cell.", "At its size, the gap in r²SCAN+rVV10 is typically 20 to 40% too narrow, by our tests, and can be under half the real one."]}, "run_times": {"relaxation_and_ground_state": ["The learned potential PET-MAD, first guess at the structure, which DFT may not use (6 atoms): 11 s on 4 vCPUs (Intel Xeon).", "r²SCAN+rVV10 single point, 3 runs (6 atoms): from 6 s (72 k-points, spin-polarised) to 14 s (288 k-points) on 4 vCPUs (AMD EPYC), summing to 28 s.", "r²SCAN+rVV10 relaxation, 2 runs (6 atoms): 12 s (128 k-points, 8 steps) and 13 s (270 k-points, 4 steps) on 16 vCPUs (AMD EPYC).", "r²SCAN+rVV10 single point with band energies (6 atoms, 160 k-points, bands at 234 k-points): 7 s on 16 vCPUs (AMD EPYC).", "r²SCAN+rVV10 single point with band energies (6 atoms, 160 k-points, bands at 10 k-points): 9 s on 4 vCPUs (AMD EPYC).", "r²SCAN+rVV10+SOC single point with band energies (6 atoms, 80 k-points, bands at 10 k-points): 8 s on 16 vCPUs (AMD EPYC).", "Together these used 14 vCPU-minutes."]}}